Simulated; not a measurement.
{"formula": "W2RhPt", "space_group": "Cmmm", "property": "plasma frequency and Fermi velocity", "method": {"name": "r²SCAN", "program": "The DFT code and BoltzTraP2 26.3.1", "known_error": "In our tests on 28 metals, its plasma frequencies missed the measured ones by 13% in the median and were mostly too high, most of all in the magnets Fe and FeSn, at 1.7 and 2.6 times the measured."}, "notes": ["BoltzTraP2 interpolated the bands from 11034 irreducible k-points. The sums over the Fermi surface are at 300 K, without spin–orbit coupling. The plasma frequency is Drude's, unscreened. All electrons are taken to have one mean free path λ, which isn't calculated. Correlations that make electrons heavier are left out."], "structure": {"cell": {"a": 5.438, "b": 8.083, "c": 2.72}, "sites": [["W", "4e", 0.25, 0.25, 0], ["Rh", "2c", 0.5, 0, 0.5], ["Pt", "2d", 0, 0, 0.5]], "relaxed_in": "r²SCAN", "starting_structure": "a calculated one from the Alexandria database"}, "values": {"plasma_frequency_eV": 6.21, "rms_fermi_velocity_1e5_m_per_s": 6.11, "resistivity_times_mean_free_path_1e-16_ohm_m2": 8.9, "lowest_plasma_frequency_eV": 5.45, "highest_plasma_frequency_eV": 7.14, "resistivity_times_mean_free_path_along_best_axis_1e-16_ohm_m2": 7.15, "resistivity_times_mean_free_path_along_worst_axis_1e-16_ohm_m2": 11.7}, "ground_state": {"method": "r²SCAN", "program": "dft", "energy_above_hull_meV_per_atom": 56, "magnetic_order": "none"}, "notes_on_the_results": {"notes": ["The plasma frequency is 7.14 eV along c, 5.91 along a and 5.45 along b, with a root mean square of 6.21. On their own k-mesh, these sums have 0.59 states per eV and atom at the Fermi level.", "The resistivity times λ is 7.15 × 10⁻¹⁶ Ω m² along c, 8.95 along a and 11.7 along b, with a harmonic mean of 8.90.", "The remaining notes are on the crystal's structure and ground state.", "Another structure of this formula, one from Alexandria in space group Pmm2, lies 42 meV per atom below the crystal."]}, "run_times": {"this_property": ["r²SCAN single point with band energies, 6 runs (4 atoms, 686 k-points): from 13 s (bands at 198 k-points) to 20 s (bands at 320 k-points) on 4 vCPUs (Intel Xeon), summing to 97 s.", "r²SCAN single point with band energies, 9 runs (4 atoms, 686 k-points): from 9 s (bands at 1,839 k-points) to 26 s (bands at 1,957 k-points) on 16 vCPUs (Intel Xeon), summing to 2.4 min.", "BoltzTraP2, band interpolation and Boltzmann transport, 3 runs (4 atoms, 8 bands): from 10 s (198 irreducible k-points) to 22 s (1,343 irreducible k-points) on 4 vCPUs (AMD EPYC), summing to 44 s.", "BoltzTraP2, band interpolation and Boltzmann transport, 2 runs (4 atoms, 8 bands): 48 s (3,913 irreducible k-points) and 7.8 min (11,034 irreducible k-points) on 32 vCPUs (AMD EPYC).", "Together these used 5.4 vCPU-hours."]}}